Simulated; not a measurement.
{"formula": "Mg2NiIr5B2", "space_group": "P4/mbm", "property": "Bader charges", "method": {"name": "r²SCAN, with Bader's analysis of the density", "program": "our DFT code", "known_error": "In our tests on over 100 crystals, our DFT code's and VASP's mean charges of an element differed by 0.01 e in the median, and by about 0.3 e at most, in perchlorates, where our DFT code's match a calculation with all the electrons."}, "notes": ["A Bader charge is not an oxidation state: in a salt it's usually smaller, and in an alloy it also counts how the atoms share the space.", "Our own script averages the atoms' charges, and gives any maximum of the density on a bond between two like atoms of a non-metal or metalloid to those atoms.", "Electrons between the atoms, as in an electride, count as an atom's unless the density has a maximum there.", "The values leave out spin–orbit coupling.", "The remaining notes are on the crystal's structure and ground state.", "r²SCAN can give a metal moments that are too large, or that the real one lacks, and can choose the wrong order."], "caution": "The crystal's structure or ground state is in some doubt; see the notes after the results.", "structure": {"cell": {"a": 9.326, "c": 2.904}, "sites": [["Mg", "4g", 0.1765, 0.6765, 0], ["Ni", "2a", 0, 0, 0], ["Ir", "2c", 0, 0.5, 0.5], ["Ir", "8j", 0.071, 0.2128, 0.5], ["B", "4g", 0.3729, 0.8729, 0]], "relaxed_in": "r²SCAN", "starting_structure": "a calculated one from the Materials Project"}, "values": {"mean_charges_e": {"Mg": 1.66, "Ni": 0.25, "Ir": -0.77, "B": 0.14}, "mean_basin_volumes_Å3": {"Mg": 5.0, "Ni": 9.9, "Ir": 18.8, "B": 6.3}}, "ground_state": {"method": "r²SCAN", "program": "our DFT code", "energy_above_hull_meV_per_atom": 0, "magnetic_order": "antiferromagnetic", "kind_of_order_is_decided_in_this_method": false}, "notes_on_the_results": {"notes": ["The remaining notes are on the crystal's structure and ground state.", "The magnetic order is undecided, since the lowest states are too close to rank with confidence."]}, "run_times": {"this_property": ["Our DFT code, r²SCAN single point with Bader charges (40 atoms, 176 k-points, spin-polarised): 2.7 min on 16 vCPUs (AMD EPYC)."]}}